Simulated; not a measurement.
{"formula": "MgAg4Al2", "space_group": "R-3m", "property": "plasma frequency and Fermi velocity", "method": {"name": "r²SCAN", "program": "The DFT code and BoltzTraP2 26.3.1", "known_error": "In our tests on 28 metals, its plasma frequencies missed the measured ones by 13% in the median and were mostly too high, most of all in the magnets Fe and FeSn, at 1.7 and 2.6 times the measured."}, "notes": ["BoltzTraP2 interpolated the bands from 512 irreducible k-points. The sums over the Fermi surface are at 300 K, without spin–orbit coupling. The plasma frequency is Drude's, unscreened. All electrons are taken to have one mean free path λ, which isn't calculated. Correlations that make electrons heavier are left out."], "values": {"plasma_frequency_eV": 6.67, "rms_fermi_velocity_1e5_m_per_s": 10.9, "resistivity_times_mean_free_path_1e-16_ohm_m2": 12.8, "lowest_plasma_frequency_eV": 5.93, "highest_plasma_frequency_eV": 7.01, "resistivity_times_mean_free_path_along_best_axis_1e-16_ohm_m2": 12.0, "resistivity_times_mean_free_path_along_worst_axis_1e-16_ohm_m2": 14.6}, "structure": {"cell": {"a": 4.514, "c": 21.009}, "sites": [["Mg", "3a", 0, 0, 0], ["Ag", "6c", 0, 0, 0.1314], ["Ag", "6c", 0, 0, 0.3958], ["Al", "6c", 0, 0, 0.2573]], "relaxed_in": "r²SCAN", "starting_structure": "a calculated one from the Alexandria database"}, "ground_state": {"method": "r²SCAN", "program": "dft", "energy_above_hull_meV_per_atom": 73, "magnetic_order": "none"}, "notes_on_the_results": {"notes": ["The plasma frequency is 7.01 eV in the ab plane and 5.93 along c, with a root mean square of 6.67. On their own k-mesh, these sums have 0.25 states per eV and atom at the Fermi level.", "The resistivity times λ is 12.0 × 10⁻¹⁶ Ω m² in the ab plane and 14.6 along c, with a harmonic mean of 12.8."]}, "run_times": {"this_property": ["r²SCAN single point with band energies, 2 runs (7 atoms, 392 k-points): 11 s (bands at 80 k-points) and 16 s (bands at 213 k-points) on 4 vCPUs (AMD EPYC).", "r²SCAN single point with band energies, 3 runs (7 atoms, 392 k-points): from 9 s (bands at 320 k-points) to 12 s (bands at 512 k-points) on 16 vCPUs (AMD EPYC), summing to 32 s.", "BoltzTraP2, band interpolation and Boltzmann transport, 3 runs (7 atoms, 5 bands): from 10 s (213 irreducible k-points) to 14 s (512 irreducible k-points) on 4 vCPUs (AMD EPYC), summing to 35 s.", "Together these used 13 vCPU-minutes."]}}